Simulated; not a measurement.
{"formula": "Cs3Bi2I6Cl3", "space_group": "P-3m1", "property": "relaxed structure and ground state", "method": {"name": "PBE", "program": "dft", "in_general": "The crystal is relaxed with density functional theory in a plane-wave PAW code, using PBE, a GGA functional, with spin. DFT starts from a learned potential's guess (PET-MAD or PET-OMat) where that lies near the starting structure, and from the starting structure too where the guess goes far. A few collinear magnetic orders are tried wherever a moment survives, and the relaxation keeps the starting symmetry unless such an order lowers it. All this is at 0 K, for perfectly ordered crystals, without zero-point energy, spin–orbit coupling, a Hubbard U or long-range dispersion forces.", "caveats": ["Spin–orbit coupling, which is left out, may narrow this gap. In our tests on 266 insulators with bismuth, pooled over methods from PBE and r²SCAN to hybrids and G₀W₀, it took 0.45 eV off the gap in the median, and up to 1.7."]}, "structure": {"cell": {"a": 8.433, "c": 10.333}, "sites": [["Cs", "1a", 0, 0, 0], ["Cs", "2d", "1/3", "2/3", 0.3048], ["Bi", "2d", "1/3", "2/3", 0.8387], ["I", "6i", 0.1653, 0.8347, 0.678], ["Cl", "3e", 0.5, 0, 0]], "relaxed_in": "PBE", "starting_structure": "a calculated one, made by putting other elements into a structure from the Materials Project or the Crystallography Open Database and relaxing it with the learned potential PET-OMat", "before_relaxation": {"space_group": "P-3m1", "cell": {"a": 8.418, "c": 10.367}, "sites": [["Cs", "1a", 0, 0, 0], ["Cs", "2d", "1/3", "2/3", 0.3162], ["Bi", "2d", "1/3", "2/3", 0.8423], ["I", "6i", 0.1659, 0.8341, 0.679], ["Cl", "3e", 0.5, 0, 0]]}}, "values": {"volume_Å3_per_atom": 45.45, "density_g_per_cm3": 4.4, "formation_energy_eV_per_atom": -1.156, "band_gap_eV": 2.1, "least_direct_gap_eV": 2.18, "magnetic_order": "none"}, "notes_on_the_results": {"notes": ["Relaxed Cs₃Bi₂I₆Cl₃: space group P-3m1, 14 atoms in the primitive cell, 45.45 Å³ per atom, 4.40 g/cm³", "Neighbours: Cs1 has 6 I at 4.11 Å and 6 Cl at 4.22 Å [CsI₆Cl₆ cuboctahedron]. Cs2 has 3 Cl at 3.98 Å and 9 I (6 at 4.22 and 3 at 4.57 Å) [CsCl₃I₉ cuboctahedron]. Bi has 3 Cl at 2.95 Å and 3 I at 2.96 Å. I has 1 Bi at 2.96 Å and 4 Cs (1 at 4.11, 2 at 4.22 and 1 at 4.57 Å). Cl has 2 Bi at 2.95 Å (180° apart) and 4 Cs (2 at 3.98 and 2 at 4.22 Å).", "Formation energy: −1.156 eV per atom, from bcc Cs (space group Im-3m), rhombohedral Bi (space group R-3m), solid I₂ (space group Cmce) and Cl₂ molecules.", "Magnetism: no moments survive from a start with parallel spins.", "Band gap (PBE): 2.10 eV, indirect, from A to Γ. The least direct gap is 2.18 eV, at Γ. Spin–orbit coupling, which is left out, may narrow this gap. In our tests on 266 insulators with bismuth, pooled over methods from PBE and r²SCAN to hybrids and G₀W₀, it took 0.45 eV off the gap in the median, and up to 1.7."]}, "run_times": {"this_calculation": ["The learned potential PET-MAD, first guess at the structure, which DFT may not use (14 atoms): 13 s on 4 vCPUs (Intel Xeon).", "PBE single point (14 atoms, 18 k-points, spin-polarised): 11 s on 4 vCPUs (AMD EPYC).", "PBE relaxation (14 atoms, 18 k-points, 8 steps): 21 s on 4 vCPUs (AMD EPYC).", "PBE relaxation (14 atoms, 100 k-points, 2 steps): 7 s on 16 vCPUs (AMD EPYC).", "PBE single point with band energies, 2 runs (14 atoms, 18 k-points): 8 s (bands at 8 k-points) and 16 s (bands at 35 k-points) on 4 vCPUs (AMD EPYC).", "Together these used 6.5 vCPU-minutes."]}}